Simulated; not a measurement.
{"formula": "Zr2Ti4C3Sb3", "space_group": "C2/c", "property": "orbital make-up of the electronic states", "method": {"name": "r²SCAN, with Löwdin's projections of the states", "program": "our DFT code", "known_error": "In our tests on 61 crystals, our DFT code and VASP agreed within 0.05 eV on a centre and 1 point on a share nine times in ten, but another choice of orbitals often changes a share by 10 to 60% of itself, and typically moves a centre by 0.1 eV, or by 0.3 for an early metal's d and 0.7 for a metal's p."}, "notes": ["Our DFT code projects the states on free atoms' orbitals, made orthogonal by Löwdin's method, and our own script averages over energy, so counts and shares are approximate.", "A shell's centre is the mean energy of the middle 80% of its filled states, over all its element's atoms, and its marks are the means around their 10% and 90% points. Its count includes its share of the bonds, so a formally empty shell has one too.", "Energies are from the Fermi level, and states are counted down to −17 eV. A shell may have gaps between its marks, so its centre is a mean and needn't be a level. Weight in a distant band can pull a mark far out, and the centre too.", "Densities of states are of both spins, and are converged to about 5%, except beside narrow peaks and in dips. Those at the Fermi level are averaged over about 0.1 eV, so beside a steep edge they take in its tail.", "The rest of the states lies in shells that aren't named, such as most elements' outer s, or in no orbital, as between the atoms. Most metals' empty p shells aren't projected on, so their neighbours' counts and shares take in part of that weight.", "These states are calculated without spin–orbit coupling, which would split Sb 5p."], "structure": {"cell": {"a": 9.945, "b": 5.742, "c": 13.83, "beta": 103.85}, "sites": [["Zr", "8f", 0.0522, 0.0828, 0.9084], ["Ti", "8f", 0.1102, 0.4157, 0.0802], ["Ti", "8f", 0.2236, 0.4177, 0.4198], ["C", "4c", 0.25, 0.25, 0], ["C", "8f", 0.0862, 0.2583, 0.5], ["Sb", "4e", 0, 0.5569, 0.25], ["Sb", "8f", 0.1803, 0.0968, 0.2504]], "relaxed_in": "r²SCAN", "starting_structure": "a calculated one from the Open Quantum Materials Database"}, "values": {"filled_shells": {"Zr 4d": {"electrons_per_atom": 3.1, "centre_eV": null, "lower_mark_eV": null, "upper_mark_eV": -0.5}, "Ti 3d": {"electrons_per_atom": 2.9, "centre_eV": -2.5, "lower_mark_eV": null, "upper_mark_eV": -0.3}, "C 2p": {"electrons_per_atom": 3.4, "centre_eV": -3.52, "lower_mark_eV": -4.9, "upper_mark_eV": -2.6}, "Sb 5s": {"electrons_per_atom": 1.6, "centre_eV": -10.07, "lower_mark_eV": -12.3, "upper_mark_eV": -5.6}, "Sb 5p": {"electrons_per_atom": 3.5, "centre_eV": -3.78, "lower_mark_eV": null, "upper_mark_eV": -1.2}}, "states_at_the_fermi_level_per_eV_per_atom": 0.58, "mean_states_per_eV_per_atom_in_ranges_from_the_fermi_level": {"−1.5 to 0 eV": 0.4, "−0.3 to 0 eV": 0.55, "0 to 0.3 eV": 0.64, "0 to 1.5 eV": 0.64}, "shares_at_the_fermi_level_percent": {"Ti 3d": 54, "Sb 5p": 21, "Zr 4d": 18, "C 2p": 3, "Sb 5s": 1, "the rest": 3}, "states_at_the_fermi_level_per_eV_per_atom_of_its_element": {"Zr 4d": 0.61, "Ti 3d": 0.93, "C 2p": 0.076, "Sb 5s": 0.026, "Sb 5p": 0.49}}, "ground_state": {"method": "r²SCAN", "program": "our DFT code", "energy_above_hull_meV_per_atom": 69, "magnetic_order": "none"}, "notes_on_the_results": {"notes": ["Part of Zr 4d lies far down, among the s bands, which pull its lower mark down to −8.5 eV, and can pull its centre too, which comes out at −3.11 eV, so neither is given as a value.", "Part of Ti 3d lies far down, among the s bands, which pull its lower mark down to −6.6 eV, so that isn't given as a value.", "Part of Sb 5p lies far down, among the s bands, which pull its lower mark down to −7.2 eV, so that isn't given as a value.", "Within 1.5 eV of the Fermi level the density of states, per eV and atom and averaged over about 0.1 eV, is highest (0.76) at +0.85 eV. Within 1.5 eV of the Fermi level it is lowest (0.24) at −1.10 eV."]}, "run_times": {"this_property": ["Our DFT code, r²SCAN single point with density of states (24 atoms, 192 k-points, 980-point k-mesh for the density of states): 3.5 min on 16 vCPUs (Intel Xeon)."]}}